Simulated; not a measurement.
{"material": "P2₁3 RhSi(100) on Fm-3m HfC(100)", "family": "joints between two conductors", "design": {"substrate": "HfC", "film": "RhSi", "fit": 1}, "method": "One abrupt interface between two stoichiometric slabs in vacuum, at 0 K, with the film strained to the substrate. Indices are on the axes of each space group's standard setting. Each crystal was relaxed beforehand in r²SCAN+rVV10 in VASP. The learned potential PET-MAD ranked its faces and endings, and with D3 chose the arrangement, and but for magnetic metals and some other magnets set the film's thinning and inner displacements and each slab's far face, which DFT holds as they are. r²SCAN+rVV10 in our DFT code (PAW, 480 eV, dipole correction) relaxed up to 6 Å on each side of the interface, and the same atoms of each slab alone, for up to three pairs of endings. The values are those of the pair with the highest work of separation less the cost of its two cuts, which is the potential's less what the bare slabs gain in DFT.", "check_against_measurements": {"summary": "The works were compared with published values for 30 pairs. The 6 pairs of solid elements, whose values rest on estimated surface energies, were 0.27 J/m² off (root mean square), but the 24 of a metal on a carbide, nitride or boride, mostly measured as liquid drops and then raised by 28% (the median by which the solid metals' calculated surface energies exceed their liquids' measured surface tensions), were 1.3 J/m² too high on average, and their differences hardly beat predicting none (1.15 against 1.26 J/m²). The work functions of 41 faces, nearly all of elements, were 0.31 eV off, and 0.11 eV too low on average. Works between other compounds, and the distance, are unchecked. About a fifth of the library was added after this comparison: most of its magnets, ordered alloys and semimetals, every crystal of over 24 atoms, and those with Pr, Nd or a noble gas.", "properties": {"work of separation": {"bar": "missed, with an error in a change of 1.18 J/m², against a bar of 0.45 and 1.44 for predicting no change", "least_change_taken_as_resolved": "1.45 J/m²"}, "contact potential": {"bar": "missed, with an error in a change of 0.41 eV, against a bar of 0.30 and 0.82 for predicting no change", "least_change_taken_as_resolved": "0.45 eV"}}}, "warnings": ["Nothing tests how far the two crystals would react in time, or whether this interface could be grown. Other faces, endings or oxygen contents can give very different values."], "substrate": {"formula": "HfC", "space_group": "Fm-3m", "lattice_lengths_A": [4.632, 4.632, 4.632], "face": "(100)", "cells_in_the_ending": 1, "outer_planes_before_relaxing": "HfC, HfC at 2.3 Å", "on_the_relaxed_bare_face": "each element's outermost atom lies at a depth of 0.0 Å for C and 0.1 Å for Hf", "bare_work_function_eV": 4.25}, "film": {"formula": "RhSi", "space_group": "P2_13", "lattice_lengths_A": [4.678, 4.678, 4.678], "face": "(100)", "cells_in_the_ending": 1, "outer_planes_before_relaxing": "RhSi, RhSi at 0.9 Å, RhSi at 2.3 Å", "on_the_relaxed_bare_face": "each element's outermost atom lies at a depth of 0.0 Å for Rh and 0.0 Å for Si", "note": "The lattice lengths are the unstrained crystal's, and the bare levels the strained film's.", "bare_work_function_eV": 4.59}, "fit": "1 cell of RhSi(100) on 2 of HfC(100), with [001] along [001], in 21.5 Å² and 40 atoms; the film is strained by −1.0% and −1.0% in the plane and +1.4% along its normal", "values": {"work_of_separation_J_per_m2": 3.09, "shortest_distance_across_A": 2.01, "contact_potential_eV": 0.35}, "standard_errors": {}, "definitions": {"work_of_separation_J_per_m2": "The energy to part the interface into two relaxed slabs, with the film still strained.", "shortest_distance_across_A": "The shortest distance between an atom of the substrate and one of the film.", "contact_potential_eV": "The film's work function less the substrate's, on the bare faces that join."}, "search": ["the learned potential PET-MAD, with D3's dispersion, relaxed 32 placings, and has a work of separation of 3.17 J/m² for this one", "HfC ends, before relaxing and in one cell of its face, in HfC, HfC at 2.3 Å", "RhSi ends, before relaxing and in one cell of its face, in RhSi, RhSi at 0.9 Å, RhSi at 2.3 Å", "RhSi is chiral, and the search may have laid it in either hand"], "other_endings": [], "bonding": "shortest distance across 2.01 Å (Si–C, the film's atom first); contacts within 1.17 times their covalent radii and 0.7 Å of both atoms' shortest: Si–C 4.7 per nm² at 2.01 Å, Rh–C 4.7 per nm² at 2.16 Å, Si–Hf 9.3 per nm² at 2.70–3.05 Å, Rh–Hf 9.3 per nm² at 2.74–3.13 Å", "structure": {"cell_A": [[3.275, 3.275, 0.0], [-3.275, 3.275, 0.0], [0.0, 0.0, 34.56]], "symbols": "Hf C Hf C Hf C Hf C Hf C Hf C Hf C Hf C Hf C Hf C Rh Si Si Rh Rh Si Si Rh Rh Si Si Rh Rh Si Si Rh Rh Si Si Rh", "substrate_atoms": 20, "positions_from_the_learned_potential_A": [[3.27, 3.28, 6.64], [-1.64, 4.91, 6.56], [1.64, 1.64, 8.89], [-0.0, 6.55, 8.84], [0.0, 0.0, 11.17], [-1.64, 4.91, 11.17], [-1.64, 4.91, 13.46], [-0.01, 6.54, 13.5], [3.26, 3.26, 15.74], [1.62, 1.62, 15.81], [-0.0, 3.28, 6.64], [1.64, 4.91, 6.56], [-1.64, 1.64, 8.89], [-0.0, 3.27, 8.84], [-0.0, 3.28, 11.17], [-1.64, 1.64, 11.17], [-1.63, 1.65, 13.47], [0.01, 3.28, 13.49], [0.03, 3.31, 15.69], [-1.62, 1.65, 15.74], [-0.51, 6.02, 27.99], [0.53, 3.84, 28.0], [-2.09, 4.37, 27.32], [-1.06, 2.17, 27.18], [1.17, 3.17, 25.71], [0.14, 5.43, 25.76], [-0.47, 1.54, 24.89], [-1.48, 3.79, 24.85], [-0.46, 6.05, 23.41], [0.57, 3.78, 23.4], [-2.1, 4.39, 22.54], [-1.1, 2.15, 22.51], [1.16, 3.13, 21.1], [0.15, 5.43, 21.05], [-0.48, 1.56, 20.18], [-1.45, 3.79, 20.16], [2.8, 2.84, 18.81], [0.53, 3.73, 18.7], [1.29, 1.32, 17.72], [-1.19, 2.15, 17.84]], "relaxed_positions_A": [[3.27, 3.28, 6.64], [-1.64, 4.91, 6.56], [1.64, 1.64, 8.89], [-0.0, 6.55, 8.84], [0.0, 0.0, 11.17], [-1.64, 4.91, 11.17], [-1.64, 4.91, 13.47], [-0.0, 6.55, 13.49], [3.26, 3.27, 15.76], [1.64, 1.65, 15.83], [-0.0, 3.28, 6.64], [1.64, 4.91, 6.56], [-1.64, 1.64, 8.89], [-0.0, 3.27, 8.84], [0.0, 3.28, 11.17], [-1.64, 1.64, 11.17], [-1.63, 1.65, 13.48], [0.0, 3.28, 13.49], [0.04, 3.32, 15.71], [-1.62, 1.67, 15.73], [-0.53, 5.96, 28.04], [0.51, 3.79, 28.05], [-2.11, 4.31, 27.37], [-1.08, 2.12, 27.23], [1.15, 3.11, 25.76], [0.12, 5.37, 25.81], [-0.49, 1.48, 24.94], [-1.5, 3.73, 24.9], [-0.48, 6.0, 23.46], [0.55, 3.72, 23.44], [-2.12, 4.33, 22.58], [-1.12, 2.1, 22.56], [1.14, 3.08, 21.13], [0.13, 5.37, 21.08], [-0.51, 1.5, 20.22], [-1.47, 3.72, 20.17], [2.79, 2.81, 18.82], [0.51, 3.68, 18.7], [1.27, 1.28, 17.76], [-1.22, 2.09, 17.81]], "largest_force_eV_per_A": 0.041}, "run_times": ["structure search with the learned potential PET-MAD and D3 (40 atoms): 101 s on 16 vCPUs (AMD EPYC).", "r²SCAN+rVV10 relaxation of a slab in our DFT code, 3 runs (20 to 40 atoms): 35 to 61 s each on 16 vCPUs (AMD EPYC, Intel Xeon).", "r²SCAN+rVV10 single point of a slab in our DFT code, 3 runs (20 to 40 atoms): 20 to 80 s each on 16 vCPUs (AMD EPYC)."]}